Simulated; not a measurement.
{"formula": "LaPtAlN", "space_group": "P4/nmm", "property": "optical response and colour of a metal", "method": {"name": "r²SCAN", "program": "dft", "known_error": "In our tests on 21 metals, its reflectance near 633 nm missed the measured one by 4 percentage points in the median, but by 19 to 28 in copper, TiN and AuAl₂, and in an earlier test by 38 in VN."}, "notes": ["The spectrum is that of independent particles, without local fields or spin–orbit coupling. The free electrons' damping isn't calculated, but taken as 0.1 eV. The transitions between bands are smeared by 0.1 eV, and their lifetimes, which would smooth peaks and dips, are left out.", "A reflectance is a flat surface's at normal incidence, and the colour is that of its mirror reflection in daylight. They and ε are means over polarisations. The film is free-standing and has that mean ε, and the sunlight is AM1.5G. The sphere is far smaller than the wavelength, and a value for a range is a mean over photon energy. The dip is the lowest clear local minimum from 390 to 750 nm, and its place is only rough.", "r²SCAN misplaces the f levels of La, so the transitions from or to them are unreliable.", "The lowest plasmon is taken as the first energy at which ε₁ rises through zero with an ε₂ under 2, or under 5 if that zero is sharp."], "values": {"unscreened_plasma_energy_of_free_electrons_eV": 4.49, "least_unscreened_plasma_energy_over_polarisations_eV": 4.27, "polarisation_of_plasmon_and_onset": "none, as they are those of the mean ε", "lowest_plasmon_eV": null, "interband_onset_eV": null, "reflectance_percent": {"450 nm": 30, "550 nm": 24, "633 nm": 26, "650 nm": 28}, "permittivity_at_633_nm": {"ε1": 1.6, "ε2": 4.7}, "dip_in_reflectance": {"wavelength_nm": 570, "reflectance_percent": 23}, "interband_ε2": {"0.5 eV": 6.5, "0.75 eV": 14, "1 eV": 11, "1.25 eV": 9.1, "1.5 eV": 6.8, "2 eV": 4.3, "3 eV": 7.8, "5 eV": 7.1}, "colour_CIELAB": {"L*": 57, "a*": 3, "b*": -8, "C*": 9}, "sunlight_absorbed_by_an_opaque_piece_percent": 56, "daylight_through_a_10_nm_film_percent": 61, "width_of_hyperbolic_range_eV": 0.0, "absorption_of_a_small_sphere_in_water_um2_per_um3": {"400 to 700 nm": 17, "700 to 1350 nm": 15}, "mean_interband_ε2_from_800_to_2500_nm": 10}, "structure": {"origin_choice": 2, "cell": {"a": 3.994, "c": 8.786}, "sites": [["La", "2c", 0.25, 0.25, 0.3543], ["Pt", "2a", 0.75, 0.25, 0], ["Al", "2c", 0.25, 0.25, 0.8357], ["N", "2c", 0.25, 0.25, 0.6242]], "relaxed_in": "r²SCAN", "starting_structure": "a calculated one from the Alexandria database"}, "ground_state": {"method": "r²SCAN", "program": "dft", "energy_above_hull_meV_per_atom": 99, "magnetic_order": "none"}, "notes_on_the_results": {"notes": ["The free electrons' plasma energy is 4.49 eV (4.6 across c and 4.3 along c). The mean ε₁ first rises through zero at 1.78 eV, but with an ε₂ of 5.5 that is too damped to count as a plasmon. The mean ε has no plasmon up to 24 eV.", "Up to 8 eV, the mean ε₂ of the transitions between bands has local peaks of 15 at 0.8 eV, 8.2 at 3.4 eV and 8.0 at 5.6 eV. It is already over 1 at 0.3 eV, the lowest energy that is looked at, so no onset is given.", "At 633 nm, by axis, ε is 0.48 + 5.4i across c and 3.8 + 3.3i along c. Depending on the polarisation, it reflects 30% across c and 18% along c, a contrast of 12 points.", "Between 0.5 and 5 eV, a small sphere of it in water absorbs with its most prominent peak at 1.68 eV, where its cross-section for each volume is 23 μm² per μm³ and ε is −1.9 + 6.9i for the polarisation that absorbs most. By 5 eV that cross-section has risen further, to 40. The sphere's plasmon needs ε₁ near −3.5 and a small ε₂.", "From 7.39 eV to 8 eV, the highest that is looked at, ε₁ is negative for one polarisation and positive for another, and that is the widest of several such stretches. But to count as hyperbolic it has to be larger in size than ε₂ in both, and no such range is 0.05 eV wide. Within that stretch it comes nearest at 7.99 eV, where ε is −1.1 + 4.7i across c and 1.5 + 4.6i along c."]}, "run_times": {"this_property": ["r²SCAN single point with independent-particle optics (8 atoms, 432 k-points, 114 bands, k·p interpolation between the k-points): 2.3 min on 4 vCPUs (Intel Xeon)."]}}